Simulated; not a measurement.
{"formula": "H2TeO4", "space_group": "P2_1/c", "property": "effective masses", "method": {"name": "r²SCAN+rVV10 without spin–orbit coupling or phonons, as the bare bands' conductivity masses, averaged over each edge's carriers at 300 K", "program": "The DFT code and BoltzTraP2 26.3.1", "known_error": "In our tests against HSE06 with spin–orbit coupling, r²SCAN's mean masses were 8% off for the electrons of 12 semiconductors and 13% off for the holes of nine, which were mostly too light."}, "notes": ["The layers lie in the bc plane.", "A carrier's mass is the harmonic mean over directions.", "The distance to the next band is the least at one k-point, among the states within 0.1 eV of the edge.", "The remaining notes are on the crystal's structure and ground state.", "The gap in r²SCAN+rVV10 is typically 20 to 30% too narrow, by our tests."], "structure": {"cell": {"a": 5.842, "b": 4.847, "c": 5.222, "beta": 116.84}, "sites": [["H", "4e", 0.3984, 0.2407, 0.3054], ["Te", "2a", 0, 0, 0], ["O", "4e", 0.1131, 0.6846, 0.8624], ["O", "4e", 0.3419, 0.1346, 0.1273]], "relaxed_in": "r²SCAN+rVV10", "starting_structure": "a calculated one from the Open Quantum Materials Database"}, "values": {"electron_mass_mₑ": 0.59, "electron_masses_by_direction_mₑ": {"at 13° from c": 0.54, "along b": 0.59, "at 13° from the normal to the bc plane": 0.64}, "electron_mass_within_layers_mₑ": 0.57, "electron_density_of_states_mass_mₑ": 0.57, "effective_density_of_conduction_states_at_300_K_per_cm3": 1.1e+19, "conduction_bottom_at": "Γ", "distance_to_the_next_conduction_band_eV": 3.58, "hole_mass_mₑ": 2.5, "hole_masses_by_direction_mₑ": {"along b": 1.9, "at 10° from the normal to the bc plane": 2.3, "at 10° from c": 4.5}, "hole_mass_within_layers_mₑ": 2.6, "hole_density_of_states_mass_mₑ": 2.6, "effective_density_of_valence_states_at_300_K_per_cm3": 1e+20, "valence_top_at": "Γ", "distance_to_the_next_valence_band_eV": 0.44}, "ground_state": {"method": "r²SCAN+rVV10", "program": "dft", "energy_above_hull_meV_per_atom": 0, "magnetic_order": "none"}, "run_times": {"this_property": ["r²SCAN+rVV10 single point with band energies, 5 runs (14 atoms, 72 k-points): from 4 s (bands at 148 k-points) to 10 s (bands at 234 k-points) on 16 vCPUs, summing to 31 s.", "BoltzTraP2, band interpolation and Boltzmann transport (14 atoms, 3 bands, 488 irreducible k-points): 8 s on 4 vCPUs (AMD EPYC).", "Together these used 8.8 vCPU-minutes."]}}